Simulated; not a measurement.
{"property": "capture of carriers at a defect's level", "host": "wurtzite AlN", "formula": "AlN", "space_group": "P6_3mc", "defect": "Zr on a site of Al next to a vacancy of N", "symbol": "Zr_Al–v_N", "level": "(+2/+1)", "series": ["Capture at the levels of Zr_Al–v_N in wurtzite AlN", "Capture at the (+2/+1) level of Zr_Al in wurtzite AlN, alone and with a neighbouring defect", "Capture at the (+2/+1) level of v_N in wurtzite AlN, alone and with a neighbouring defect"], "method": "Every value is calculated by DFT, and not measured, in our plane-wave PAW DFT code. Each is under its method's name: the screened hybrid HSE06; DD-r²SCAN, which is r²SCAN with a share of 1/ε∞ = 0.236 of unscreened exact exchange; the middle-range hybrid HISS; or plain r²SCAN, whose gap is too narrow. The cell has 160 sites, on r²SCAN's lattice, with one mean-value k-point and smooth cutoffs centred on 480 eV (HSE06 and HISS) and 510 eV (DD-r²SCAN and r²SCAN). Each charge's start came from a search of many sites, shapes and spins in r²SCAN and HSE06, on an earlier build. HSE06 relaxed those starts. To find two states that a downhill path joins, one charge's structure is then given the other charge and relaxed. Each method relaxed both states at those spins, and followed each along the line through the minima, with closed shells kept unpolarised. Lower electronic states were searched for at both minima's structures, and not at the other points. The points take a looser SCF tolerance than the default, which moved a test's energy by under 0.2 meV. Where the carrier leaves its orbital on the defect, the difference of the two curves is extended as a straight line. Levels have Kumagai and Oba's correction (Phys. Rev. B 89, 195205), and count from that method's own band edges. The ions beyond the cell are added, as a second vibration that a point charge displaces, to the relaxation energies, Huang–Rhys factors, light, barriers and cross-sections. Cross-sections follow Alkauskas, Yan and Van de Walle (Phys. Rev. B 90, 075202), on each method's anharmonic curves. All take HSE06's electron–phonon coupling with the bands within 26 meV of the edge, uncorrected for the cell's charge, and a point charge's Sommerfeld factor at HSE06's harmonic mean mass. That analysis is by our own code. There is no spin–orbit coupling, dispersion term, vibrational entropy or narrowing of the gap by vibrations.", "lab_check": {"result": "This kind missed most of the marks that were set before it was compared with measurements. Only its levels passed. The figures are HSE06's, mostly for Si, Ge and GaN, and no gate oxide or silicon nitride was checked.", "levels": "Passed in HSE06 and DD-r²SCAN, and missed in the other two. 55 of 57 were found, and missed by 0.13 eV on average (10% of the gap), and by up to 0.67. DD-r²SCAN's missed by 0.13, HISS's by 0.18 and r²SCAN's by 0.28. Differences within a host missed by 0.14 eV, which is 90% of their mean size, though those over 0.2 eV had the right sign in 93% of pairs. The only three in oxides (Ga₂O₃ and ZnO) were all about 0.4 eV too shallow (34 to 71% of their depth). HSE06's gaps of GaN and AlN are 8% too narrow, and the other hybrids' 5 to 16% too wide. Oxides' gaps may be further off.", "relaxation_energies": "Missed. 20 were too large by 0.17 eV on average (53% of the measured mean), as an offset and not a factor, and the other hybrids' were larger still. In GaN about 0.07 eV of that comes from how the measured ones are defined. Changes within a host were good to 28%, and those over 0.1 eV had the right sign in 96% of pairs. Ten phonon energies were 37% too low, largely as they leave out the ions beyond the cell.", "light": "Missed. All 16 energies were too low, by 0.45 eV on average (17%; DD-r²SCAN's missed by 12% and HISS's by 11%) and by up to 1.3 in ZnO, though changes over 0.2 eV within a host all had the right sign. Ten widths in GaN were within 11% on average, but their order was unreliable.", "cross_sections": "Missed badly. 30 of 44 got a value. The 16 that release under three times their relaxation energy were off by a median factor of 10, and by up to 10⁵. The other 14 were off by a median factor of about 6,000, and by up to 10¹⁰ or more, nearly all too low, as were all 7 at attractive centres.", "barriers": "Missed. The cross-sections' own had a value for only 11, which missed by 0.02 eV on average, or as much as their size. Of the 16 classical barriers on the curves, 8 were under 0.1 eV, and the rest were 0.12 to 2.3 eV. So a high barrier or a small cross-section here doesn't show that the real capture is slow."}, "known_error": "A random sample, of 69 levels of 25 defects, was repeated in HSE06 in a cell about twice as large, at one k-point. In gaps over 2 eV the levels moved by 0.3% of the gap on average, the relaxation energies by 1.5% of their mean and the barriers by 5% of theirs. In narrower gaps those were 1.3%, 7% and 27%, the last mostly in a few cases. Cross-sections typically moved under twofold, but at worst by over 10⁵ (in Ge). By the later, fuller set of those repeats, about one in nine distances between the minima, and one in seven Huang–Rhys factors, moved by 10% or more. Searching 26 crossings in all coordinates changed their barriers by about 20% of their mean, and lowered 5 by over 0.1 eV. In a small cell, VASP's HSE06 repeated 172 sums of the two relaxation energies to 0.3% of their mean in the wider gaps, and to 0.5% in the narrower. In one more it ended in another electronic state, and was 55% higher. A barrier that rests on an extended curve is rough. Searching 61 defects again, with three times the random moves, found a lower state at 7 of their 183 stable charges (4%).", "definitions": "Q is the mass-weighted distance along the straight line from the higher charge's minimum (x = 0) to the lower's (x = 1). A charge's relaxation energy is its energy at the other's structure above its own minimum. Its phonon energy is from the cell's curvature along Q about that minimum, and its Huang–Rhys factor counts the phonons in its relaxation. A barrier on the curves is the least classical energy at which the two states meet, with the carrier at its band's edge. Tunnelling or a crossing off the line can make a real activation energy far lower, and a repulsive centre's field adds to it. Marcus's is (released − λ)²/4λ, for the mean relaxation energy λ, where the two are within twofold. A capture is inverted if it releases more than the final charge's relaxation energy. Light's energies are vertical ones, between the level and that band's edge. They're given where they lie in the gap and both charges keep the carrier on the defect, and don't show that it glows. A width is at half height, for a Gaussian. It takes one vibration along the line for all those in the cell, and so is narrower than they would give wherever soft and stiff ones both take part. A cross-section is for direct capture by many phonons alone, into one final structure, and is the coefficient over √(3kT/m), with the density-of-states mass. It leaves out capture through excited or hydrogen-like states, other vibrations, Auger capture and light, so a real one can be far larger. The carrier is taken to be in its band, though many oxides trap holes by themselves. A host's atom between the sites, with an empty site beside it, has sometimes just swung aside by about 1 Å, with its bonds whole. A small v is a vacancy.", "notes_with_values_in_HSE06_unless_they_name_another_method": ["Some of these results are doubtful; see the notes after them."], "band_gap_eV": {"HSE06": 5.59, "DD-r²SCAN": 6.65, "HISS": 6.62, "r²SCAN": 4.91}, "level_above_valence_band_eV": {"HSE06": 2.69, "DD-r²SCAN": 3.15, "HISS": 3.18, "r²SCAN": 2.1}, "distance_between_the_minima_u½Å": {"HSE06": 1.56, "DD-r²SCAN": 1.57, "HISS": 1.58, "r²SCAN": 1.53}, "longest_move_of_an_atom_Å": {"HSE06": 0.12, "DD-r²SCAN": 0.12, "HISS": 0.12, "r²SCAN": 0.11}, "part_of_each_relaxation_energy_from_ions_beyond_the_cell_eV": 0.2, "states": [{"charge": 2, "net_spin_μB": 0, "structure_in_HSE06": "One Zr lies on a 4-fold site of Al, with 4 N at 2.01 to 2.83 Å. A 4-fold site of N is empty, 1.77 Å from the Zr.", "relaxation_energy_eV": {"HSE06": 0.74, "DD-r²SCAN": 0.78, "HISS": 0.8, "r²SCAN": 0.72}, "phonon_energy_meV": {"HSE06": 43, "DD-r²SCAN": 44, "HISS": 45, "r²SCAN": 43}, "Huang_Rhys_factor": {"HSE06": 14.0, "DD-r²SCAN": 15.0, "HISS": 15.0, "r²SCAN": 14.0}}, {"charge": 1, "net_spin_μB": 1, "structure_in_HSE06": "One Zr lies on a 4-fold site of Al, with 4 N at 2.04 to 2.79 Å. A 4-fold site of N is empty, 1.69 Å from the Zr.", "relaxation_energy_eV": {"HSE06": 0.74, "DD-r²SCAN": 0.77, "HISS": 0.8, "r²SCAN": 0.72}, "phonon_energy_meV": {"HSE06": 44, "DD-r²SCAN": 45, "HISS": 45, "r²SCAN": 44}, "Huang_Rhys_factor": {"HSE06": 14.0, "DD-r²SCAN": 15.0, "HISS": 15.0, "r²SCAN": 14.0}}], "electron_capture": {"reaction": "Zr_Al–v_N(+2) + e⁻ → Zr_Al–v_N(+1)", "centre": "attractive", "energy_released_eV": {"HSE06": 2.9, "DD-r²SCAN": 3.5, "HISS": 3.44, "r²SCAN": 2.8}, "barrier_rests_on_an_extended_curve_in": "HSE06, DD-r²SCAN, HISS and r²SCAN", "Marcus's_barrier_eV": {"HSE06": 1.58, "DD-r²SCAN": 2.38, "HISS": 2.18, "r²SCAN": 1.51}, "emitted_light_eV": {"HSE06": 2.16, "DD-r²SCAN": 2.72, "HISS": 2.64, "r²SCAN": 2.08}, "its_width_at_0_K_eV": {"HSE06": 0.48, "r²SCAN": 0.47}, "absorbed_light_that_frees_the_carrier_eV": {"HSE06": 3.64, "DD-r²SCAN": 4.28, "HISS": 4.24, "r²SCAN": 3.52}, "doubts_on_the_cross_section": "In HSE06 the capture releases over three times its relaxation energy, where one vibration gives far too little, and other routes usually take over. An attractive centre often captures much faster through its hydrogen-like states.", "direct_multiphonon_cross_section_at_300_K_cm²": {"HSE06": "under 1e-24", "DD-r²SCAN": "under 1e-24", "HISS": "under 1e-24", "r²SCAN": "under 1e-24"}, "in_HSE06": {"coupling_eV_per_u½Å": 0.0009, "coupling_taken_at": "Zr_Al–v_N(+1)", "Sommerfeld_factor_at_300_K": 22.0}}, "hole_capture": {"reaction": "Zr_Al–v_N(+1) + h⁺ → Zr_Al–v_N(+2)", "centre": "repulsive", "energy_released_eV": {"HSE06": 2.69, "DD-r²SCAN": 3.15, "HISS": 3.18, "r²SCAN": 2.1}, "Marcus's_barrier_eV": {"HSE06": 1.29, "DD-r²SCAN": 1.81, "HISS": 1.77, "r²SCAN": 0.66}, "emitted_light_eV": {"HSE06": 1.95, "DD-r²SCAN": 2.37, "HISS": 2.38, "r²SCAN": 1.38}, "its_width_at_0_K_eV": {"HSE06": 0.5, "DD-r²SCAN": 0.52, "HISS": 0.52, "r²SCAN": 0.5}, "absorbed_light_that_frees_the_carrier_eV": {"HSE06": 3.43, "DD-r²SCAN": 3.92, "HISS": 3.97, "r²SCAN": 2.82}, "doubts_on_the_cross_section": "In HSE06 the capture releases over three times its relaxation energy, where one vibration gives far too little, and other routes usually take over.", "direct_multiphonon_cross_section_at_300_K_cm²": {"HSE06": "under 1e-24", "DD-r²SCAN": "under 1e-24", "HISS": "under 1e-24", "r²SCAN": 5.4e-24}, "in_HSE06": {"coupling_eV_per_u½Å": 0.0078, "coupling_taken_at": "Zr_Al–v_N(+2)", "Sommerfeld_factor_at_300_K": 0.0011}}, "agreement_between_methods": {"the_level_lies": {"in the gap's lower half": "HSE06, DD-r²SCAN, HISS and r²SCAN"}, "the_lower_barrier_on_the_curves_is": {"the hole's": "HSE06, DD-r²SCAN, HISS and r²SCAN"}, "the_electron's_capture_is": {"inverted": "HSE06, DD-r²SCAN, HISS and r²SCAN"}, "the_hole's_capture_is": {"inverted": "HSE06, DD-r²SCAN, HISS and r²SCAN"}, "range_of_λ_among_the_hybrids_as_percent_of_its_mean": 8}, "atoms_in_HSE06": {"orbital_that_takes_the_carrier": "By Löwdin's projections at x = 0.5 and one k-point, which can make like atoms differ, it has 50% on Zr1 (mostly d) and 10% on Al3 (mostly p), and 2% on the half of the atoms that is furthest from the defect.", "bonds_and_near_distances_that_change_most_Å_from_+2_to_+1": ["Al3–Zr1 3.101 → 2.908", "Al1–Al2 3.231 → 3.082", "N3–Zr1 2.044 → 2.161", "Al2–Zr1 3.148 → 3.047", "Al7–N4 2.012 → 1.961", "N4–Zr1 2.833 → 2.786", "Al6–N3 1.927 → 1.892", "Al5–N3 1.926 → 1.892", "Al4–N3 1.919 → 1.886"], "shortest_distances_between_a_vacancy's_neighbours_Å": ["Al–Zr 3.10 → 2.91 (3.07 in the perfect crystal)", "Al–Zr 3.14 → 3.04 (3.11 in the perfect crystal)", "Al–Zr 3.15 → 3.05 (3.11 in the perfect crystal)", "Al–Al 3.23 → 3.08 (3.11 in the perfect crystal)", "Al–Al 3.25 → 3.20 (3.07 in the perfect crystal)", "Al–Al 3.26 → 3.20 (3.07 in the perfect crystal)"], "columns": "atom | place at x = 0, in Å from the defect's middle | move to x = 1, in Å | moments at x = 0 and 1, in μB", "nearest_atoms": ["Zr1 | -0.74 -0.43 0.23 | 0.05 0.03 -0.10 | 0.00 0.46", "Al1 | 2.39 -0.48 0.36 | -0.06 0.05 0.04 | 0.00 0.05", "Al2 | 0.78 2.32 0.37 | 0.02 -0.08 0.04 | 0.00 0.05", "N1 | -2.46 0.48 -0.27 | -0.01 0.02 -0.01 | 0.00 0.01", "N2 | -0.82 -2.37 -0.27 | 0.02 -0.02 -0.01 | 0.00 0.01", "N3 | -0.81 -0.46 2.27 | 0.00 0.00 0.01 | 0.00 0.04", "Al3 | 0.80 0.46 -2.31 | -0.03 -0.02 0.07 | 0.00 0.11", "N4 | -0.80 -0.46 -2.60 | -0.04 -0.02 -0.05 | 0.00 0.05", "Al4 | 0.77 0.45 2.88 | -0.02 -0.01 -0.03 | 0.00 0.04", "Al5 | -0.81 -2.29 2.87 | 0.00 0.03 -0.01 | 0.00 0.01", "Al6 | -2.40 0.45 2.87 | 0.03 -0.01 -0.01 | 0.00 0.01", "Al7 | -0.82 -0.47 -4.62 | -0.01 0.00 0.00 | 0.00 0.01"]}, "curves_in_HSE06": {"columns": "x | Q in u½Å | the cell's energy in eV above its own minimum, of Zr_Al–v_N(+2) | of Zr_Al–v_N(+1). Brackets mark a point that the curve leaves out, as one charge's electrons are changing their state there or before it, and a dash one that wasn't obtained.", "points": ["-2.16 | -3.36 | 2.607 | –", "-1.59 | -2.48 | 1.404 | –", "-1.05 | -1.63 | 0.603 | –", "-0.51 | -0.79 | 0.141 | (1.003)", "0.00 | 0.00 | 0.000 | 0.539", "0.25 | 0.39 | 0.034 | 0.307", "0.50 | 0.78 | 0.135 | 0.137", "0.75 | 1.17 | 0.305 | 0.034", "1.00 | 1.56 | 0.542 | 0.000", "1.51 | 2.35 | 1.228 | 0.143", "2.03 | 3.17 | 2.242 | 0.606", "2.56 | 3.99 | 3.568 | 1.407", "3.11 | 4.84 | 5.267 | 2.609"]}, "host_crystal": {"primitive_cell_Å": ["3.1071 0.0000 0.0000", "-1.5536 2.6908 0.0000", "0.0000 0.0000 4.9789"], "supercell_matrix": [[-4, 0, 0], [1, -2, 2], [2, 5, 0]], "nearest_image_Å": 12.4, "means_over_directions_in_r²SCAN": {"optical_permittivity": 4.24, "static_permittivity": 8.23, "mean_longitudinal_optical_phonon_meV": 113}, "masses_of_one_band_and_valley_in_HSE06": {"electron": {"density_of_states": 0.3, "harmonic_mean": 0.3}, "hole": {"density_of_states": 1.6, "harmonic_mean": 0.64}}}, "notes_on_the_results": {"notes_with_values_in_HSE06_unless_they_name_another_method": ["In the search for starts this pair at +2 lay above its separated parts at every Fermi level, so there it isn't bound, and would last only while they can't move.", "In DD-r²SCAN and HISS the carrier changes its orbital on the defect between the minima. The curves keep to one orbital, so barriers beyond that change are less sure."]}, "run_times": ["HSE06 relaxation and search for lower electronic states in our DFT code, 3 runs (159 atoms): 15 to 20 s each on one H100.", "HSE06 in our DFT code: both charges' relaxations, the points of both curves, and the searches for lower electronic states (159 atoms): 154 s on one H100.", "HSE06 relaxation of the perfect supercell, and band edges in the primitive cell, in our DFT code (160 atoms): 16 s on one H200.", "HSE06 electron–phonon couplings with the band edges in our DFT code (159 atoms): 84 s on one H100.", "DD-r²SCAN in our DFT code: both charges' relaxations, the points of both curves, and the searches for lower electronic states (159 atoms): 149 s on one H100.", "DD-r²SCAN relaxation of the perfect supercell, and band edges in the primitive cell, in our DFT code (160 atoms): 17 s on one H200.", "HISS in our DFT code: both charges' relaxations, the points of both curves, and the searches for lower electronic states (159 atoms): 184 s on one H100.", "HISS relaxation of the perfect supercell, and band edges in the primitive cell, in our DFT code (160 atoms): 34 s on one H200.", "r²SCAN in our DFT code: both charges' relaxations, the points of both curves, and the searches for lower electronic states (159 atoms): 619 s on 32 vCPUs (Intel Xeon 6975P-C).", "r²SCAN relaxation of the perfect supercell, and band edges in the primitive cell, in our DFT code (160 atoms): 12 s on one H200."]}